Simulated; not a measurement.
{"property": "how strain changes a hop's barrier", "host": "zinc-blende ZnS", "formula": "ZnS", "defect": "O on a site of S paired with a vacancy of S", "symbol": "O_S–v_S", "method": "Plane-wave PAW DFT, in a supercell of 256 sites with one k-point away from Γ, Gaussian smearing of 0.01 eV and no symmetry, at 0 K and without vibrations, dispersion or spin–orbit coupling. The starts are the lowest form and the highest saddle of the lowest path for long-range travel that a search with elastic bands had found in r²SCAN, without strain and with an older build. That path keeps the vacancy within 5.3 Å of the guest. r²SCAN relaxed the atoms to 0.005 eV/Å without strain, and to 0.01 at each strain of the series. The saddle, to twice those forces, came from a minimum-mode search that tested its curvature and order once but not its ends, and was mostly followed by relaxations across that mode and our own Newton steps along it. HSE06 and PBEsol each moved the atoms again, without strain. Each method has its own lattice and elastic constants, and its cutoff's middle is 570 eV in r²SCAN, 510 eV in HSE06 and 510 eV in PBEsol. Each relaxed cell was searched for lower electronic states. A strained one starts from the unstrained structure and magnetic order, so another form may come lower under strain. Dipoles come from the stress less the perfect supercell's, averaged over the defect's own symmetry. Charged formation energies have Kumagai and Oba's correction, with r²SCAN's static permittivity and its slope in the strain. Their dipoles take the band edge's own slope, in place of the program's estimated offset. A barrier is a plain difference of energies.", "known_error": "This kind missed its check against measurements. The main methods missed five measured migration volumes, all small, by 93% of their mean size on average. Only one was in a host with a gap, germanium, where r²SCAN has the right sign but over twice the size. No saddle's anisotropy was checked. A migration volume can depend on the supercell's size, mostly in oxides and Ge. In r²SCAN a larger supercell changed 13 of 77 migration volumes by over 10% and 0.5 Å³, with a median of 19% among those. Ten of them were among the 32 in oxides, and two among the five in Ge.", "definitions": "Strain and stress are positive in tension. The conventional cell's a lies along x and its b in the plane of x and y, and tensors are listed as xx, yy, zz, yz, xz and xy. The elastic dipole is minus the formation energy's slope in the strain, with the atoms' chemical potentials fixed. The relaxation volume is that energy's slope in the pressure, where 1 Å³ is 6.24 meV/GPa. It's the crystal's change of volume at a fixed number of sites. An atom's listed neighbours are only its nearest, and may leave out bonds that are over about a tenth longer. So these volumes and the series leave out the new site that a vacancy's atom may take elsewhere, which its formation volume and enthalpy would include. A charged defect's values depend on where its electrons go, and have the Fermi level tied to the valence band's top unless they name the conduction band. Where a strain splits either edge, dipoles and slopes take its mean. The barrier is the saddle's energy over the lowest form's, which needn't lie beside it, and leaves out the defect's formation. The migration dipole is the saddle's less the mean over the lowest form's orientations, and a positive migration volume means that pressure raises the barrier. Under biaxial strain the crystal is a film on the named plane with a free face, and under uniaxial stress a bar along the named direction with free sides, both by linear elasticity. Slopes are for the printed orientation under each equivalent plane or direction. The series takes at each sign the one that lowers the energy most, as if the defect could turn, and does so for the form and the saddle separately, so it gives the easiest copy of this hop, which needn't be enough for long-range travel. The barrier's slopes hold only while a strain splits the lowest form's orientations by less than kT.", "notes": ["This charge needn't be the stable one at a given Fermi level."], "host_crystal": {"space_group": "F-43m", "a_b_c_Å": {"r²SCAN": [5.39, 5.39, 5.39], "HSE06": [5.425, 5.425, 5.425], "PBEsol": [5.356, 5.356, 5.356]}, "volume_per_atom_Å3": {"r²SCAN": 19.58, "HSE06": 19.96, "PBEsol": 19.21}, "bulk_modulus_GPa": {"r²SCAN": 79, "HSE06": 75, "PBEsol": 79}, "elastic_constants_in_r²SCAN_GPa": {"C11": 107, "C12": 64, "C44": 50}, "band_gap_eV": {"r²SCAN": 2.71, "HSE06": 3.28, "PBEsol": 2.09}, "gap_under_pressure_meV_per_GPa": {"r²SCAN": 58.5, "HSE06": 63.2, "PBEsol": 54.6}}, "lowest_form": {"charge": 2, "net_spin_μB": 0, "structure_in_r²SCAN": {"point_group_within_0.04_Å": "m", "in_words": "One O has 4 Zn at 1.93 to 2.11 Å, and lies on a site of S, which in the perfect crystal has 4 neighbours at a mean 2.33 Å. A site of S, which in the perfect crystal has 4 neighbours at a mean 2.33 Å, is empty, with 4 Zn at 2.90 to 3.02 Å from its middle. The host's other largest moves are Zn by 0.75 Å, Zn by 0.59 Å, Zn by 0.57 Å and Zn by 0.57 Å.", "nearest_atoms_Å": ["O 1.39 -1.39 0.01", "Zn 0.48 -0.48 1.46", "Zn 0.16 -2.56 -1.17", "Zn 2.56 -0.16 -1.17", "Zn 2.62 -2.62 1.20", "Zn -3.06 -0.29 -1.68", "Zn 0.29 3.06 -1.68", "Zn -3.08 3.08 1.67"]}, "Bader_charges_and_volumes_in_r²SCAN": "O -1.26 e and 15.3 Å³; the perfect host's S -0.97 e and 26.1 Å³; the perfect host's Zn +0.97 e and 13.1 Å³", "elastic_dipole_eV": {"r²SCAN": [1.6, 1.6, -0.4, 0.0, 0.0, -1.6], "HSE06": [1.4, 1.4, -0.5, 0.0, 0.0, -1.5], "PBEsol": [2.1, 2.1, 0.4, 0.0, 0.0, -1.4]}, "relaxation_volume_Å3": {"r²SCAN": 1.9, "HSE06": 1.6, "PBEsol": 3.1}, "relaxation_volume_with_the_Fermi_level_at_the_conduction_band_Å3": {"r²SCAN": 20.7, "HSE06": 21.8, "PBEsol": 20.6}}, "saddle": {"charge": 2, "net_spin_μB": 0, "structure_in_r²SCAN": {"point_group_within_0.04_Å": "1", "in_words": "One O lies between the sites, with 2 Zn at 1.82 to 1.93 Å. A site of S, which in the perfect crystal has 4 neighbours at a mean 2.33 Å, is empty, with 2 Zn at 2.21 Å, 1 Zn at 2.76 Å and 1 Zn at 2.92 Å from its middle. A site of S, which in the perfect crystal has 4 neighbours at a mean 2.33 Å, is empty, with 2 Zn at 2.49 to 2.51 Å and 2 Zn at 2.88 to 2.93 Å from its middle. The host's other largest moves are Zn by 0.60 Å, Zn by 0.58 Å, Zn by 0.55 Å and Zn by 0.43 Å.", "nearest_atoms_Å": ["O -0.12 -0.43 -0.27", "Zn 0.07 -0.02 1.49", "Zn -0.10 -2.17 -1.10", "Zn -2.48 -0.12 -1.30", "Zn 2.96 0.48 -1.48", "Zn 0.37 3.23 -1.54", "Zn 3.08 -2.82 1.82", "Zn -2.98 3.25 1.83"]}, "Bader_charges_and_volumes_in_r²SCAN": "O -1.25 e and 20.1 Å³", "elastic_dipole_eV": {"r²SCAN": [5.3, 6.4, 9.5, -1.9, -0.9, 0.6], "HSE06": [6.0, 6.7, 9.8, -2.2, -1.1, 0.7], "PBEsol": [5.5, 6.7, 9.5, -1.8, -0.8, 0.5]}, "relaxation_volume_Å3": {"r²SCAN": 14.4, "HSE06": 16.1, "PBEsol": 14.6}, "relaxation_volume_with_the_Fermi_level_at_the_conduction_band_Å3": {"r²SCAN": 33.1, "HSE06": 36.3, "PBEsol": 32.1}}, "hop": {"largest_moves_between_its_ends": "O by (-2.9, 2.9, 0.0) Å, Zn by (-1.0, 1.0, 0.0) Å and Zn by (-0.5, -0.4, -0.5) Å", "barrier_eV": {"r²SCAN": 1.87, "HSE06": 1.76, "PBEsol": 1.79}, "migration_dipole_eV": {"r²SCAN": [4.4, 5.5, 8.6, -1.9, -0.9, 0.6], "HSE06": [5.3, 6.0, 9.0, -2.2, -1.1, 0.7], "PBEsol": [4.0, 5.2, 8.0, -1.8, -0.8, 0.5]}, "migration_volume_Å3": {"r²SCAN": 12.5, "HSE06": 14.5, "PBEsol": 11.6}, "slopes_of_the_barrier": {"meV_per_%_of_biaxial_strain": {"(0 0 1)": {"r²SCAN": 4, "HSE06": -7, "PBEsol": 5}, "(0 1 0)": {"r²SCAN": -64, "HSE06": -73, "PBEsol": -57}, "(1 0 0)": {"r²SCAN": -88, "HSE06": -88, "PBEsol": -83}}, "meV_per_%_of_strain_under_uniaxial_stress": {"[1 1 0]": {"r²SCAN": -4, "HSE06": -11, "PBEsol": -2}, "[1 -1 0]": {"r²SCAN": 8, "HSE06": 4, "PBEsol": 7}, "[1 0 -1]": {"r²SCAN": -42, "HSE06": -48, "PBEsol": -37}, "[0 1 1]": {"r²SCAN": -27, "HSE06": -24, "PBEsol": -25}, "[0 1 -1]": {"r²SCAN": -64, "HSE06": -66, "PBEsol": -60}, "[1 0 1]": {"r²SCAN": -24, "HSE06": -27, "PBEsol": -22}}}, "classical_rates_with_an_assumed_prefactor_of_1e13_per_s": {"at_400_°C": {"log10_of_hops_per_s": {"r²SCAN": -1.0, "HSE06": -0.2, "PBEsol": -0.4}, "factor_at_1_GPa_of_pressure": {"r²SCAN": 0.26, "HSE06": 0.21, "PBEsol": 0.29}, "range_of_the_methods_in_decades": 0.8}}}, "agreement_of_the_methods": "Each of the defect's volumes and slopes has 3 methods. Of the 12 that aren't close to zero, they agree on every sign, and their range is a median 16% of the largest size.", "series_in_r²SCAN": {"hydrostatic_pressure": {"volume_change_%": [-1.5, 0.0, 1.5], "pressure_GPa": [1.22, 0.0, -1.14], "lowest_form": {"mean_distance_from_O_to_its_4_nearest_Zn_Å": [2.033, 2.045, 2.058], "mean_distance_from_an_empty_site_of_S_to_its_neighbours_Å": [2.907, 2.937, 2.966]}, "saddle": {"mean_distance_from_O_to_its_2_nearest_Zn_Å": [1.875, 1.873, 1.873], "mean_distance_from_an_empty_site_of_S_to_its_neighbours_Å": [2.579, 2.613, 2.646]}, "barrier_eV": [1.956, 1.868, 1.772]}, "biaxial_strain_on_(0 0 1)_unless_another_is_named": {"strain_%": [-2.0, -1.0, 0.0, 1.0, 2.0], "stress_GPa": [-2.03, -0.98, 0.0, 0.92, 1.78], "volume_change_per_unit_strain": 0.8, "lowest_form": {"plane": ["(0 1 0)", "(0 1 0)", null, "(0 0 1)", "(0 0 1)"], "mean_distance_from_O_to_its_4_nearest_Zn_Å": [2.031, 2.037, 2.045, 2.049, 2.053], "mean_distance_from_an_empty_site_of_S_to_its_neighbours_Å": [2.906, 2.921, 2.937, 2.953, 2.97]}, "saddle": {"plane": ["(0 0 1)", "(0 0 1)", null, "(1 0 0)", "(1 0 0)"], "mean_distance_from_O_to_its_2_nearest_Zn_Å": [1.883, 1.877, 1.873, 1.879, 1.885], "mean_distance_from_an_empty_site_of_S_to_its_neighbours_Å": [2.562, 2.588, 2.613, 2.622, 2.631]}, "barrier_eV": [1.879, 1.877, 1.868, 1.806, 1.739]}, "uniaxial_stress_along_[1 1 0]_unless_another_is_named": {"strain_%": [-1.0, 0.0, 1.0], "stress_GPa": [-0.99, 0.0, 0.96], "volume_change_per_unit_strain": 0.41, "lowest_form": {"direction": ["[1 0 -1]", null, "[1 -1 0]"], "mean_distance_from_O_to_its_4_nearest_Zn_Å": [2.041, 2.045, 2.046], "mean_distance_from_an_empty_site_of_S_to_its_neighbours_Å": [2.929, 2.937, 2.947]}, "saddle": {"direction": ["[1 -1 0]", null, "[0 1 -1]"], "mean_distance_from_O_to_its_2_nearest_Zn_Å": [1.873, 1.873, 1.874], "mean_distance_from_an_empty_site_of_S_to_its_neighbours_Å": [2.603, 2.613, 2.622]}, "barrier_eV": [1.868, 1.868, 1.831]}}, "run_times": ["r²SCAN relaxation and search for lower states of the perfect supercell, in the DFT code (256 atoms): 295 s on 32 vCPUs (AMD EPYC).", "r²SCAN relaxation and search for lower states, in the DFT code (255 atoms): 350 s on 32 vCPUs (AMD EPYC).", "r²SCAN relaxations and searches for lower states under strain of the perfect supercell, in the DFT code, 7 runs (256 atoms): 405 to 1,006 s each on 32 vCPUs (AMD EPYC, Intel Xeon).", "r²SCAN relaxations and searches for lower states under strain, in the DFT code (255 atoms): 1,296 s on 32 vCPUs (AMD EPYC).", "r²SCAN saddle search and search for lower states, in the DFT code (255 atoms): 1,116 s on 32 vCPUs (AMD EPYC).", "r²SCAN saddle searches and searches for lower states under strain, in the DFT code (255 atoms): 2,060 s on 32 vCPUs (AMD EPYC).", "HSE06 relaxation and search for lower states of the perfect supercell, in the DFT code (256 atoms): 72 s on one H200.", "HSE06 relaxation and search for lower states, in the DFT code (255 atoms): 77 s on one H200.", "HSE06 saddle search and search for lower states, in the DFT code (255 atoms): 79 s on one H200.", "PBEsol relaxation and search for lower states of the perfect supercell, in the DFT code (256 atoms): 207 s on 32 vCPUs (AMD EPYC).", "PBEsol relaxation and search for lower states, in the DFT code (255 atoms): 143 s on 32 vCPUs (AMD EPYC).", "PBEsol saddle search and search for lower states, in the DFT code (255 atoms): 194 s on 32 vCPUs (Intel Xeon)."]}